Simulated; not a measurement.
{"formula": "Nb2VRu3", "space_group": "Pmma", "property": "optical response and colour of a metal", "method": {"name": "r²SCAN", "program": "dft", "known_error": "In our tests on 21 metals, its reflectance near 633 nm missed the measured one by 4 percentage points in the median, but by 19 to 28 in copper, TiN and AuAl₂, and in an earlier test by 38 in VN."}, "notes": ["The spectrum is that of independent particles, without local fields or spin–orbit coupling. The free electrons' damping isn't calculated, but taken as 0.1 eV. The transitions between bands are smeared by 0.1 eV, and their lifetimes, which would smooth peaks and dips, are left out.", "A reflectance is a flat surface's at normal incidence, and the colour is that of its mirror reflection in daylight. They and ε are means over polarisations. The film is free-standing and has that mean ε, and the sunlight is AM1.5G. The sphere is far smaller than the wavelength, and a value for a range is a mean over photon energy.", "The lowest plasmon is taken as the first energy at which ε₁ rises through zero with an ε₂ under 2, or under 5 if that zero is sharp. The strongest peak of energy loss can lie far higher. Over 8 eV ε₁ often grazes zero, so the plasmon can be many eV wide, and another zero could have counted. Its energy hasn't been tested against measurement."], "structure": {"cell": {"a": 13.478, "b": 2.988, "c": 4.464}, "sites": [["Nb", "4i", 0.0781, 0, 0.2006], ["V", "2e", 0.25, 0, 0.6951], ["Ru", "2f", 0.25, 0.5, 0.1826], ["Ru", "4j", 0.0998, 0.5, 0.6879]], "relaxed_in": "r²SCAN", "starting_structure": "a calculated one, made by putting other elements into a structure from the Materials Project or the Crystallography Open Database and relaxing it with the learned potential PET-OMat"}, "values": {"unscreened_plasma_energy_of_free_electrons_eV": 4.2, "least_unscreened_plasma_energy_over_polarisations_eV": 2.12, "polarisation_of_plasmon_and_onset": "along b", "lowest_plasmon_eV": 10.71, "interband_onset_eV": null, "reflectance_percent": {"450 nm": 62, "550 nm": 62, "633 nm": 61, "650 nm": 62}, "permittivity_at_633_nm": {"ε1": 7.8, "ε2": 39}, "interband_ε2": {"0.5 eV": 76, "0.75 eV": 64, "1 eV": 47, "1.25 eV": 43, "1.5 eV": 41, "2 eV": 38, "3 eV": 30, "5 eV": 14}, "colour_CIELAB": {"L*": 83, "a*": 0, "b*": 0, "C*": 0}, "sunlight_absorbed_by_an_opaque_piece_percent": 37, "daylight_through_a_10_nm_film_percent": 10, "width_of_hyperbolic_range_eV": 0.0, "absorption_of_a_small_sphere_in_water_um2_per_um3": {"400 to 700 nm": 7.2, "700 to 1350 nm": 3.1}, "mean_interband_ε2_from_800_to_2500_nm": 52}, "ground_state": {"method": "r²SCAN", "program": "dft", "energy_above_hull_meV_per_atom": 45, "magnetic_order": "none"}, "notes_on_the_results": {"notes": ["The free electrons' plasma energy is 4.20 eV (2.1 along a, 4.9 along b and 4.9 along c). The plasmon is given for light polarised along b, where the crystal conducts best. That polarisation's ε₁ first rises through zero at 0.99 eV, but with an ε₂ of 45 that is too damped to count as a plasmon. The lowest zero that is sharp, or has little loss, is the plasmon at 10.71 eV.", "For light polarised along b, the ε₂ of the transitions between bands is already over 1 at 0.3 eV, the lowest energy that is looked at, so no onset is given. A clear window, in which it stays under 1 just above the plasmon, is looked for only where the plasmon lies under 5 eV.", "At 633 nm, depending on the polarisation, it reflects 60% along a, 62% along b and 63% along c, a contrast of 3 points.", "The absorption of a small sphere of it in water has no strong, clear peak between 0.5 and 5 eV, but rises to 31 μm² per μm³ by 5 eV. The sphere's plasmon needs ε₁ near −3.5 and a small ε₂.", "From 0.3 eV, the lowest energy that is looked at, to 0.99 eV, ε₁ is negative for one polarisation and positive for another, and that is the widest of several such stretches. But to count as hyperbolic it has to be larger in size than ε₂ in both, and no such range is 0.05 eV wide. Within that stretch it comes nearest at 0.51 eV, where ε is 42 + 84i along a, −48 + 104i along b and −39 + 77i along c."]}, "run_times": {"this_property": ["r²SCAN single point with independent-particle optics (12 atoms, 360 k-points, 180-point k-mesh for the optics, 207 bands, k·p interpolation between the k-points): 3.2 min on 4 vCPUs (AMD EPYC)."]}}